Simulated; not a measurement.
{"formula": "CeMnInCl6", "space_group": "P-31c", "property": "magnetic ordering temperature, exchange couplings and magnons", "method": {"name": "r²SCAN+U+rVV10 (U = 1.7 eV on Mn) fit to collinear orders' energies, with a classical Monte Carlo", "program": "The DFT code and UppASD 6.0.2", "known_error": "On oxides and fluorides with a U it was mostly too low, and came within a quarter of the measured ordering temperature for 7 of 9 in our first test but only 1 of 11 in a second, where it gave 0.1 to 2 times the measured one, and it was far too high for a ferromagnetic iodide."}, "notes": ["These values belong to the calculated collinear order, which may well not be the real one, and another order would have others.", "The couplings are from the energies of collinear orders, with the relaxed crystal held. 12 runs were made, in cells of up to 36 atoms. The k-meshes have 8 to 32 points.", "The Curie–Weiss temperature is much rougher than an ordering temperature, and can have the wrong sign where couplings compete.", "With a U the couplings and magnons may still be too strong. Classical spins order too low, which can hide that in the temperature.", "The remaining notes are on the crystal's structure and ground state.", "r²SCAN leaves the 4f electron of trivalent Ce at the Fermi level, which can make an insulator a metal. A partly filled 4f shell has several states in r²SCAN, and a calculation can end in one that is up to 0.1 eV per atom above the lowest.", "Beside the open 4f shell of trivalent Ce, Eu or Yb, the gap in r²SCAN+U+rVV10 usually opens at the 4f levels, and was 4 to 8 times too narrow in our tests on five oxides.", "r²SCAN+U+rVV10 can choose the wrong magnetic order, or give one to a crystal that really has none."], "caution": "Some of these results are doubtful; see the notes after them.", "values": {"curie_temperature_K": null}, "structure": {"cell": {"a": 6.938, "c": 13.064}, "sites": [["Ce", "2c", "1/3", "2/3", 0.25], ["Mn", "2d", "2/3", "1/3", 0.25], ["In", "2b", 0, 0, 0], ["Cl", "12i", 0.0237, 0.383, 0.6354]], "relaxed_in": "r²SCAN+U+rVV10 (U = 1.7 eV on Mn)", "starting_structure": "a calculated one from the Alexandria database"}, "ground_state": {"method": "r²SCAN+U+rVV10", "program": "dft", "energy_above_hull_meV_per_atom": 77, "magnetic_order": "ferromagnetic", "kind_of_order_is_decided_in_this_method": false}, "notes_on_the_results": {"notes": ["The fit is too poor for any of the figures below to be given as a value. Such a misfit comes from couplings of more than two spins, from orbitals that are filled differently in different orders, or from longer couplings than could be fitted.", "They are fitted to E = −Σ J e·e over pairs of unit vectors, so a positive J favours parallel spins. There are 7 couplings, out to 8.0 Å, which take in those of longer bonds. Of the couplings, 3 are too small to tell from none, and taken as none. The fit misses the energies by 19 meV per spin, where those energies span 150 meV per spin. The spins are Ce 1.0 and Mn 5.0 μB, by the orders' net moments. Spin–orbit coupling is left out, and the functional describes the f moments of Ce badly, so what follows may be far from the truth.", "The chief couplings in meV, each with the first atom's number of such neighbours: Ce–Mn +52.5 (3 at 4.01 Å), −12.2 (3 at 8.01 Å); Ce–Ce −19.3 (6 at 7.66 Å); Mn–Mn +18.5 (6 at 7.66 Å).", "All of one atom's couplings add up to: Ce +5.42, Mn +232 meV.", "Cooled in UppASD, the model ends in a spiral or canted state, 24 meV per spin below this order. That gain is 28.4% of the cooled state's energy. In that state the Ce–Mn pairs at 4.01 Å that are parallel in this order have a mean cosine of +0.73, and the Ce–Ce pairs at 7.66 Å that are parallel in this order have a mean cosine of −0.70. The gain is under twice what the fit misses its own energies by, so it doesn't show which state is really lower.", "In a classical Monte Carlo (UppASD) the cooled state orders at 302 K, against 651 K in mean field. That state isn't the collinear order that was calculated. The Curie–Weiss temperature is +576 K for these classical spins.", "With the same couplings, quantum spins that all had one S would have mean-field and Curie–Weiss temperatures (S + 1)/S times as large as these classical ones. But the model's moments differ in size, and if the real spins do too, no such factor holds.", "The remaining notes are on the crystal's structure and ground state.", "The magnetic order is undecided, since the lowest states are too close to rank with confidence."]}, "run_times": {"this_property": ["r²SCAN+U+rVV10 single point, 5 runs (18 atoms, 32 k-points, spin-polarised): 2.7 to 8.7 min each on 4 vCPUs (Intel Xeon), summing to 24 min.", "r²SCAN+U+rVV10 single point, 7 runs (36 atoms, 8 k-points, spin-polarised): 92 s to 13 min each on 16 vCPUs (Intel Xeon), summing to 34 min.", "UppASD, classical Heisenberg Monte Carlo temperature scan with the model's ground state (4 spins and 24 couplings per cell, supercells of some thousands of spins): 28 s on 16 vCPUs (AMD EPYC).", "Together these used 11 vCPU-hours."]}}